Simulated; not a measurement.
{"formula": "HgGa2S4", "space_group": "I-4", "property": "Pockels effect", "method": {"name": "r²SCAN perturbation theory for χ⁽²⁾, the Raman tensors, the Born charges and the vibrations at Γ, in a clamped cell at 0 K and at low optical frequency", "program": "The DFT code, with our own scripts for combining those by Veithen, Gonze and Ghosez's formula", "known_error": "In our tests on ten bulk crystals with gaps over 1.5 eV in r²SCAN, a main entry was typically 16% from the measured one and 0.6 to 1.3 times it, but three or four times off against films of AlN and GaN, and other entries were rougher."}, "notes": ["r is in Voigt's notation, with x, y and z along a, b and c. Symmetry gives the entries that aren't listed, and all change sign in the inverted crystal.", "Each largest value is over all polarisations of the light and directions of the field. The field's sense, which isn't given, is the one that makes r positive, and its parts' signs follow that.", "A field E changes the refractive index n by −n³rE/2.", "The tests that give the known error had no compound of Hg.", "The values leave out spin–orbit coupling.", "The remaining notes are on the crystal's structure and ground state.", "The gap in r²SCAN is typically 20 to 30% too narrow, by our tests."], "caution": "The crystal's structure or ground state is in some doubt; see the notes after the results.", "values": {"largest_r_pm_per_V": 5.87, "largest_n3r_pm_per_V": 87.5, "largest_n3r_over_the_permittivity_along_the_field_pm_per_V": 7.8, "of_the_largest_r": {"light_polarised": "at θ = 53° from z and φ = −41° from x", "field": "at θ = 58° from z and φ = −40° from x", "electrons_part_pm_per_V": 3.29, "ions_part_pm_per_V": 2.59, "clamped_permittivity_along_the_field": 11.3, "vibrations_that_give_most": [{"frequency_cm-1": 59, "part_pm_per_V": 1.67, "kinetic_energy": "48% on Hg, 27% on S and 25% on Ga"}, {"frequency_cm-1": 54, "part_pm_per_V": 0.54, "kinetic_energy": "51% on Hg, 34% on Ga and 15% on S"}]}, "r_pm_per_V": {"r41": -5.11, "r63": -4.84, "r51": 0.86, "r13": 0.74}, "electrons_parts_pm_per_V": {"r41": -2.84, "r63": -2.7, "r51": 0.56, "r13": 0.53}, "ions_parts_pm_per_V": {"r41": -2.27, "r63": -2.14, "r51": 0.3, "r13": 0.21}, "refractive_indices_for_light_polarised": {"across c": 2.483, "along c": 2.419}}, "measured": ["Measured: refractive index 2.79 (at 514.5 nm, in the basal plane, 298 K).", "Measured: refractive index 2.5349 (at 632.8 nm, along c, 298 K).", "Measured: refractive index 2.6592 (at 549.5 nm, in the basal plane, 298 K).", "Measured: refractive index 2.5549 (at 600.9 nm, along c, 298 K).", "Measured: refractive index 2.472 (single crystal, at 1150 nm, in the basal plane, 293 K)."], "structure": {"cell": {"a": 5.588, "c": 10.26}, "sites": [["Hg", "2a", 0, 0, 0], ["Ga", "2b", 0, 0, 0.5], ["Ga", "2c", 0, 0.5, 0.25], ["S", "8g", 0.2306, 0.2269, 0.6365]], "relaxed_in": "r²SCAN", "starting_structure": "a measured one from the Crystallography Open Database"}, "ground_state": {"method": "r²SCAN", "program": "dft", "energy_above_hull_meV_per_atom": 0, "magnetic_order": "none"}, "notes_on_the_results": {"notes": ["The electrons' response keeps r²SCAN's own gap, which is about 2.1 eV on its k-mesh, though a mesh can miss the band edges. The cell is clamped, as above its acoustic resonances, so the part that a piezoelectric strain adds is left out.", "The product n³r is largest for about the same light and field as r.", "The ratio of n³r to the clamped permittivity along the field is largest for about the same light and field as r.", "The remaining notes are on the crystal's structure and ground state.", "Learned potentials relaxed some other structures of this formula and put them higher, and DFT didn't calculate them, so one may still be lower."]}, "run_times": {"this_property": ["r²SCAN DFPT Raman tensors and χ⁽²⁾ with their ground state (7 atoms, 4×4×4 k-mesh, 7×7×7 k-mesh for the density and further k-points of its own for the field's response): 8 s on one H100 GPU.", "r²SCAN DFPT Γ-point phonons, permittivity and Born charges with their ground state (7 atoms, 5×5×5 k-mesh, further k-points of its own for the field's response): 44 s on 4 vCPUs (AMD EPYC 9R45).", "Together these used 2.9 vCPU-minutes and 8 s of an H100."]}}